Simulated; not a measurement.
{"formula": "Mn2GeC", "space_group": "P6_3/mmc", "property": "surface energy and work function", "of": {"face": "(1 0 -1 1)", "terminations": ["Mn, with C at 1.05 Å beneath it as cut", "Ge, with Mn at 0.43 Å and C at 1.04 Å beneath it as cut"]}, "method": {"name": "r²SCAN on a slab", "program": "dft", "known_error": "In our r²SCAN tests on four faces of Fe and Ni, work functions were 0.25 to 1.0 eV too low, and Fe's mean surface energy matched measurement; other magnets' are untested."}, "notes": ["The slab was started in the crystal's magnetic order, and no other was tried at the face.", "The surface stress is rough: in our test on one face of a metal, it went from 0.8 to 1.9 N/m with the mesh and the thickness.", "The moments are sizes, for each element's outermost atoms, however deep those lie. Each is within a sphere whose radius is about 0.4 of its atom's shortest bond, so a change in that bond at the face changes the value by that alone.", "The cut isn't flat, but goes round some atoms.", "The cut breaks 33.5 Mn–Mn (2.68 to 2.96 Å), 13.9 Mn–Ge (2.58 Å) and 11.2 Mn–C (2.00 Å) bonds per nm², for the two new faces together.", "The slab's two sides differ, so its energy and stress are their means, and any pair of numbers is in the order of the terminations.", "The slab is bare and stoichiometric. A learned potential (PET-OMat) chose its cut and starting positions, from which r²SCAN relaxed it, with its middle held. A reconstruction may have been missed, and no other thickness was tried.", "The remaining notes are on the crystal's structure and ground state.", "r²SCAN can give a metal moments that are too large, or that the real one lacks, and can choose the wrong order."], "structure": {"cell": {"a": 2.958, "c": 11.844}, "sites": [["Mn", "4f", "1/3", "2/3", 0.5872], ["Ge", "2c", "1/3", "2/3", 0.25], ["C", "2a", 0, 0, 0]], "relaxed_in": "r²SCAN", "starting_structure": "a calculated one, made by putting other elements into a structure from the Materials Project or the Crystallography Open Database and relaxing it with the learned potential PET-OMat", "slab": {"atoms": 40, "thickness_A": 12.5, "surface_cell": {"a": 2.96, "b": 12.21, "gamma": 83.0}}}, "values": {"mean_surface_energy_J_per_m2": 1.43, "work_function_eV": [4.11, 4.29], "mean_tensile_surface_stress_averaged_over_directions_N_per_m": 1.7, "outer_atoms_move_out_from_slab_middle_A": [{"Mn": -0.13}, {"Ge": -0.01}], "moment_within_spheres_of_topmost_atoms_μB": [{"Mn": 3.32}, {"Mn": 2.94}], "their_moment_within_spheres_in_the_crystal_μB": [{"Mn": 2.1}, {"Mn": 2.1}]}, "ground_state": {"method": "r²SCAN", "program": "dft", "energy_above_hull_meV_per_atom": 69, "magnetic_order": "antiferromagnetic"}, "run_times": {"this_property": ["The learned potential PET-OMat, first guess at the structure, which DFT may not use (8 atoms): 6 s on 4 vCPUs (AMD EPYC).", "The learned potential PET-OMat, screening and relaxations of candidate slabs, 3 runs (at most 96 atoms): from 17 s (1 face) to 3.4 min (13 faces) on 16 vCPUs (AMD EPYC), summing to 5.1 min.", "r²SCAN relaxation in a fixed cell, 4 runs (spin-polarised, cell with vacuum): from 21 s (8 atoms, 169 k-points, 4 steps) to 2.7 min (32 atoms, 52 k-points, 6 steps) on 16 vCPUs, summing to 6.3 min.", "r²SCAN single point, 7 runs (spin-polarised): from 37 s (8 atoms, 2,166 k-points) to 6.3 min (40 atoms, 95 k-points, cell with vacuum) on 16 vCPUs (Intel Xeon), summing to 19 min.", "r²SCAN single point (8 atoms, 361 k-points, spin-polarised, cell with vacuum): 31 s on 4 vCPUs (Intel Xeon).", "Together these used 8.1 vCPU-hours.", "These runs were for 4 cuts of its faces together."]}}